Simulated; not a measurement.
{"formula": "Ti2Co", "space_group": "Fd-3m", "property": "surface energy and work function", "of": {"face": "(1 1 1)", "terminations": ["3 Ti, with Co at 0.94 Å beneath it as cut", "Co, with 3 Ti at 0.28 Å beneath it as cut"]}, "method": {"name": "r²SCAN on a slab", "program": "dft", "known_error": "In our r²SCAN tests on four faces of Fe and Ni, work functions were 0.25 to 1.0 eV too low, and Fe's mean surface energy matched measurement; other magnets' are untested."}, "notes": ["The surface stress is rough: in our test on one face of a metal, it went from 0.8 to 1.9 N/m with the mesh and the thickness.", "The moments are sizes, for each element's outermost atoms, however deep those lie. Each is within a sphere whose radius is about 0.4 of its atom's shortest bond, so a change in that bond at the face changes the value by that alone.", "The cut breaks 27.7 Ti–Co (2.47 to 2.87 Å), 27.7 Ti–Ti (2.89 to 2.97 Å) and 11.1 Co–Co (2.85 Å) bonds per nm², for the two new faces together.", "The slab's two sides differ, so its energy and stress are their means, and any pair of numbers is in the order of the terminations.", "The slab is bare and stoichiometric. A learned potential (PET-OMat) chose its cut and starting positions, from which r²SCAN relaxed it, with its middle held. A reconstruction may have been missed, and no other thickness was tried.", "The remaining notes are on the crystal's structure and ground state.", "r²SCAN puts the magnetic metals Cr, Fe and Co too low in energy beside many of their compounds, so one that has been made can seem unstable, most of all where that element is among its competing phases."], "caution": "Some of these results are doubtful; see the notes after them.", "structure": {"origin_choice": 2, "cell": {"a": 11.191}, "sites": [["Ti", "16c", 0, 0, 0], ["Ti", "48f", 0.4381, 0.125, 0.125], ["Co", "32e", 0.215, 0.215, 0.215]], "relaxed_in": "r²SCAN", "starting_structure": "a calculated one from the Materials Project", "slab": {"atoms": 48, "thickness_A": 12.9, "surface_cell": {"a": 7.91, "b": 7.91, "gamma": 120.0}}}, "values": {"mean_surface_energy_J_per_m2": 2.16, "work_function_eV": [3.08, 3.97], "mean_tensile_surface_stress_averaged_over_directions_N_per_m": 2.3, "outer_atoms_move_out_from_slab_middle_A": [{"Ti": -0.13}, {"Co": -0.22}], "moment_within_spheres_of_topmost_atoms_μB": [{"Co": 0.24}, {"Co": 1.2}], "their_moment_within_spheres_in_the_crystal_μB": [{"Co": 0.83}, {"Co": 0.83}]}, "ground_state": {"method": "r²SCAN", "program": "dft", "energy_above_hull_meV_per_atom": 65, "magnetic_order": "antiferromagnetic"}, "notes_on_the_results": {"notes": ["The slab was started in the crystal's magnetic order, and no other was tried, but the spins of some Co atoms near a face turned over.", "The remaining notes are on the crystal's structure and ground state.", "Another structure of this formula, one built by analogy with a form of Ti₂Rh, in space group I4/mmm, lies 51 meV per atom below the crystal.", "DFT often gives a metal weak moments that the real one lacks, so this one's may not be real."]}, "run_times": {"this_property": ["The learned potential PET-OMat, first guess at the structure, which DFT may not use (24 atoms): 8 s on 4 vCPUs (AMD EPYC).", "The learned potential PET-OMat, screening and relaxations of candidate slabs, 3 runs (at most 96 atoms): from 97 s (1 face) to 2.9 min (5 faces) on 16 vCPUs, summing to 6.5 min.", "r²SCAN relaxation in a fixed cell, with its SCF unconverged, 6 runs (spin-polarised, cell with vacuum): from 9.4 min (48 atoms, 25 k-points) to 7.4 h (96 atoms, 15 k-points) on 16 vCPUs (AMD EPYC), summing to 23 h.", "r²SCAN relaxation in a fixed cell (48 atoms, 25 k-points, spin-polarised, cell with vacuum, 6 steps): 47 min on 32 vCPUs (AMD EPYC).", "r²SCAN relaxation in a fixed cell, 2 runs (spin-polarised, cell with vacuum, 7 steps): 28 min (48 atoms, 25 k-points) and 2.7 h (72 atoms, 20 k-points) on 16 vCPUs (AMD EPYC).", "r²SCAN single point, 6 runs (spin-polarised): from 11 min (24 atoms, 539 k-points) to 2.1 h (72 atoms, 35 k-points, cell with vacuum) on 16 vCPUs, summing to 4.2 h.", "r²SCAN relaxation in a fixed cell, out of memory, 3 runs (spin-polarised, cell with vacuum): from 4 s (96 atoms, 15 k-points) to 4 s (72 atoms, 20 k-points) on 32 vCPUs (AMD EPYC), summing to 12 s.", "r²SCAN relaxation in a fixed cell, unfinished (96 atoms, 15 k-points, spin-polarised, cell with vacuum): 5.0 h on 16 vCPUs (AMD EPYC).", "Together these used 593 vCPU-hours.", "These runs were for 6 cuts of its faces together."]}}